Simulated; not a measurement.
{"formula": "Sc3Zn2In3", "space_group": "P-62m", "property": "Bader charges", "method": {"name": "r²SCAN, with Bader's analysis of the density", "program": "our DFT code", "known_error": "In our tests on over 100 crystals, our DFT code's and VASP's mean charges of an element differed by 0.01 e in the median, and by about 0.3 e at most, in perchlorates, where our DFT code's match a calculation with all the electrons."}, "notes": ["A Bader charge is not an oxidation state: in a salt it's usually smaller, and in an alloy it also counts how the atoms share the space.", "Our own script averages the atoms' charges, and gives any maximum of the density on a bond between two like atoms of a non-metal or metalloid to those atoms.", "Electrons between the atoms, as in an electride, count as an atom's unless the density has a maximum there."], "caution": "The crystal's structure or ground state is in some doubt; see the notes after the results.", "values": {"mean_charges_e": {"Sc": 1.43, "Zn": -1.08, "In": -0.71}, "mean_basin_volumes_Å3": {"Sc": 12.6, "Zn": 21.7, "In": 27.7}}, "structure": {"cell": {"a": 7.37, "c": 3.492}, "sites": [["Sc", "3f", 0.4068, 0, 0], ["Zn", "2d", "1/3", "2/3", 0.5], ["In", "3g", 0.757, 0, 0.5]], "relaxed_in": "r²SCAN", "starting_structure": "a calculated one from the Alexandria database"}, "ground_state": {"method": "r²SCAN", "program": "our DFT code", "energy_above_hull_meV_per_atom": 44, "magnetic_order": "none", "kind_of_order_is_decided_in_this_method": false}, "notes_on_the_results": {"notes": ["The remaining notes are on the crystal's structure and ground state.", "The magnetic order is undecided, since the lowest states are too close to rank with confidence."]}, "run_times": {"this_property": ["Our DFT code, r²SCAN single point with Bader charges (8 atoms, 686 k-points): 33 s on 4 vCPUs (AMD EPYC)."]}}